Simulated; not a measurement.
{"formula": "Sn5Te6", "space_group": "R-3m", "property": "surface energy and work function", "of": {"face": "(0 0 0 1)", "termination": "Te, with Sn at 1.58 Å beneath it as cut"}, "method": {"name": "r²SCAN+rVV10 on a slab", "program": "dft", "known_error": "In our r²SCAN tests, work functions were 0.2 eV too low on average and up to 0.7 (37 faces of 16 crystals), and five elements' mean surface energies within 21% of measurement; compounds' are untested."}, "notes": ["The surface stress is rough: in our test on one face of a metal, it went from 0.8 to 1.9 N/m with the mesh and the thickness.", "Layers, chains or molecules can stay where the learned potential left them, with forces under the limit, so the outer atoms' moves are unsure.", "The cut breaks no bond between nearest neighbours.", "The slab is bare and stoichiometric. A learned potential (PET-OMat) chose its cut and starting positions, from which r²SCAN+rVV10 relaxed it. A reconstruction may have been missed, and no other thickness was tried.", "The values leave out spin–orbit coupling."], "structure": {"cell": {"a": 4.34, "c": 64.353}, "sites": [["Sn", "3a", 0, 0, 0], ["Sn", "6c", 0, 0, 0.2744], ["Sn", "6c", 0, 0, 0.4524], ["Te", "6c", 0, 0, 0.0855], ["Te", "6c", 0, 0, 0.1897], ["Te", "6c", 0, 0, 0.3617]], "relaxed_in": "r²SCAN+rVV10", "starting_structure": "a calculated one, made by putting other elements into a structure from the Materials Project or the Crystallography Open Database and relaxing it with the learned potential PET-OMat", "slab": {"atoms": 11, "thickness_A": 21.5, "surface_cell": {"a": 4.34, "b": 4.34, "gamma": 120.0}}}, "values": {"surface_energy_J_per_m2": 0.17, "cleavage_energy_meV_per_A2": 21.3, "work_function_eV": 5.07, "tensile_surface_stress_averaged_over_directions_N_per_m": 0.2, "outer_atoms_move_out_from_slab_middle_A": {"Te": -0.03}}, "ground_state": {"method": "r²SCAN+rVV10", "program": "dft", "energy_above_hull_meV_per_atom": 0, "magnetic_order": "none"}, "run_times": {"this_property": ["The learned potential PET-OMat, first guess at the structure, which DFT may not use (11 atoms): 11 s on 4 vCPUs (AMD EPYC).", "The learned potential PET-OMat, screening and relaxations of candidate slabs, 3 runs (at most 112 atoms): from 90 s (1 face) to 4.9 min (15 faces) on 16 vCPUs, summing to 8.9 min.", "r²SCAN+rVV10 relaxation in a fixed cell (11 atoms, 81 k-points, cell with vacuum, 6 steps): 28 s on 4 vCPUs (AMD EPYC).", "r²SCAN+rVV10 single point, 2 runs (11 atoms): 19 s (169 k-points, cell with vacuum) and 98 s (676 k-points) on 4 vCPUs.", "r²SCAN+rVV10 relaxation in a fixed cell, 5 runs (cell with vacuum): from 51 s (33 atoms, 18 k-points, 7 steps) to 4.8 min (66 atoms, 10 k-points, 8 steps) on 16 vCPUs, summing to 16 min.", "r²SCAN+rVV10 single point (33 atoms, 39 k-points, cell with vacuum): 4 s on one H100 GPU.", "r²SCAN+rVV10 single point (11 atoms, 702 k-points): 3.8 min on 4 vCPUs (Intel Xeon 6975P-C).", "r²SCAN+rVV10 single point, 7 runs: from 66 s (22 atoms, 378 k-points) to 4.7 min (66 atoms, 21 k-points, cell with vacuum) on 16 vCPUs, summing to 17 min.", "Together these used 12 vCPU-hours and 4 s of an H100.", "These runs were for 6 cuts of its faces together."]}}